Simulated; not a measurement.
{"series": "Si3H8* + I* → SiH3SiH2SiH2* + HI* on TaSi₂(10-12)", "what_changes": "the layer that covers the face", "about": "These values are gathered from the members' own records, and the series may have further members that aren't given here. A pair of members is compared in the methods that have both. The methods disagree on it if two put it in opposite orders, each by more than any stated margin, and it's otherwise too close to tell if one is within that margin. Signs are counted likewise. A percentage is null where the mean size is within the margin. Agreement between methods doesn't show that they're right.", "quantities": [{"quantity": "the top above the reactants, in eV", "methods_and_checks": ["Plane-wave PAW DFT. rev-vdW-DF2 made the structures and vibrations, from starts that learned potentials proposed, and r²SCAN+rVV10, optB88-vdW and RPBE are single points on those structures. optB88-vdW is close kin to rev-vdW-DF2, so their agreement shows little. RPBE has no dispersion, so it binds large fragments too weakly, to the slab and to each other. A star marks what is adsorbed. Energies are electronic, with no zero-point energy unless they say so. PET-MAD ran with D3 dispersion. A covered cell keeps its whole layer, and no barrier to getting through that is counted. Against 15 barriers of small molecules on Ru, Rh, Ir and NiAl, derived from measurements (three are those of functionals that match molecular beams, one of them RPBE), the mean absolute error was 0.41 eV (46% of the mean size) in rev-vdW-DF2, 0.50 (55%) in r²SCAN+rVV10, 0.35 (39%) in optB88-vdW and 0.16 (18%) in RPBE. On average rev-vdW-DF2 put the 7 from the gas 0.56 eV (77%) too low, the 5 splittings on the surface 0.29 eV (31%) too low and the 3 recombinations 0.28 eV (22%) too high. In rev-vdW-DF2, 29 differences between them of over 0.2 eV (0.87 on average) were 58% off, and 86% had the right sign. So rev-vdW-DF2 missed our pass mark (0.2 eV and 25%, with differences under 50% off and 85% right in sign). RPBE met it. Trends between faces are barely tested. No measured case had a halogen, a precursor or a large ligand, or was on Mo or a silicide. That check is of clean faces. Among spectators only two values were checked, water's binding among O on Ru and CO's barrier to burning among O on Rh (with 0.44 of a layer, against the measured 0.5), and the mean absolute error was 0.18 eV (20% of the mean size) in rev-vdW-DF2, 0.33 (37%) in r²SCAN+rVV10, 0.18 (21%) in optB88-vdW and 0.27 (30%) in RPBE. These are too few for a pass."], "members": [{"member": "none", "note": "On the lowest proposed path DFT couldn't converge this step's saddle, so the barrier is only an estimate, which may be too high or too low.", "rev-vdW-DF2": 1.01, "r²SCAN+rVV10": 0.99, "optB88-vdW": 1.25, "RPBE": 1.18}, {"member": "I*, 10 in the cell, or 6.5 a nm²", "note": "Its own record lists doubts. ", "r²SCAN+rVV10": 2.35, "optB88-vdW": 2.45, "RPBE": 3.02}]}]}